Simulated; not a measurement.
{"material": "amorphous La₀.₉Y₀.₁O₁.₅ on 4H-SiC", "family": "amorphous insulators on GaN and silicon carbide", "design": {"channel": "4H-SiC", "host": "La", "guest": "Y", "share": 0.1, "nitrogen": 0}, "what": "one periodic stack of partly crystallised La₀.₉Y₀.₁O₁.₅ and 4H-SiC(0001), with two interfaces", "formula": "La31Y3C120H24O63Si120", "method": "Quenched from the melt with the learned potential PET-MAD, and partly relaxed in r²SCAN with the channel's inner planes held. The barriers use this stack's line-up, HSE06 edges for the channel, and dielectric-dependent PBE0 edges for the vibrating glass. The channel is two mirrored halves, whose backs are capped with hydrogen and face each other across a gap.", "check_against_measurements": {"summary": "Barriers for holes were compared with 18 photoemission values from three groups, mostly of simple oxides on GaN. A change of insulator within one group's values was 0.63 eV off, against 1.03 eV for predicting no change, but among the metal oxides alone it was hardly better than predicting no change. Barriers for electrons failed the same check (1.6 eV off, no better than no change), and oxynitrides, the interface's own dipole and the other properties are unchecked.", "properties": {"barrier for holes": {"bar": "missed, with an error in a change of 0.63 eV, where 0.5 was allowed and predicting no change gives 1.03", "least_change_taken_as_resolved": "0.65 eV"}}, "failed": {"barrier for electrons": "an error in a change of 1.63 eV, against a bar of 0.50 and 1.60 for predicting no change"}}, "known_limit": "Against 12 measured cases on GaN and SiC, ten of this method's conduction edges were within about 0.8 eV, as often high as low. MgO's was about 3 eV too low, and that of an oxide of Al and Ti 1.5 eV too high. So a change in the barrier for electrons between insulators was no better than predicting none.", "caveats": ["By our own rule, a cell is partly crystallised if its cations' strongest Bragg peak is over half a perfect crystal's. Glassy ones have 0.15 to 0.4 of it, and some lie between.", "The hybrid's gaps of these glasses can miss those of real films by about 2 eV either way. Silica's is 9.9 eV against a measured 8.9 (Afanas'ev and Stesmans, 2000), and MgO's barriers on GaN are 2.3 eV for holes and 0.1 for electrons, against a measured 1.2 and 2.8 (Supardan and colleagues, 2019)."], "caution": "Some of these results are doubtful; see the notes after them.", "quench_ps": 13.8, "partly_crystallised": true, "strongest_bragg_peak_of_the_cations": 0.657, "barriers_ev": {"electrons": -0.006, "holes": 1.994}, "r2scan_gap_at_one_k_point_ev": 1.414, "largest_force_left_ev_angstrom": 0.102, "structure_from_learned_potential": {"lattice_angstrom": [[9.228, 5.328, 0.0], [-9.228, 5.328, 0.0], [0.0, 0.0, 46.152]], "sites_fractional": [["Si", 0.9962, 0.4958, 0.5936], ["Si", 0.1673, 0.836, 0.5947], ["Si", 0.0039, 0.0048, 0.5934], ["Si", 0.1626, 0.3332, 0.5931], ["Si", 0.3313, 0.6656, 0.596], ["Si", 0.3341, 0.1725, 0.5938], ["Si", 0.4997, 0.5008, 0.596], ["Si", 0.6691, 0.8332, 0.5953], ["Si", 0.5023, 0.9994, 0.5947], ["Si", 0.6668, 0.3342, 0.594], ["Si", 0.8372, 0.6693, 0.5951], ["Si", 0.834, 0.1663, 0.5896], ["C", 0.1653, 0.6664, 0.5811], ["C", 0.3357, 0.0027, 0.5812], ["C", 0.1682, 0.1697, 0.5792], ["C", 0.3334, 0.5008, 0.5811], ["C", 0.5005, 0.8322, 0.5812], ["C", 0.5019, 0.3365, 0.5804], ["C", 0.6679, 0.6665, 0.5814], ["C", 0.8333, 0.9985, 0.5797], ["C", 0.6655, 0.1668, 0.5799], ["C", 0.8325, 0.5008, 0.5802], ["C", 0.0015, 0.8354, 0.5803], ["C", 0.9987, 0.3334, 0.5784], ["Si", 0.1666, 0.6667, 0.5399], ["Si", 0.3336, 0.0003, 0.5398], ["Si", 0.1672, 0.1672, 0.539], ["Si", 0.3339, 0.5005, 0.5399], ["Si", 0.4997, 0.8327, 0.54], ["Si", 0.5004, 0.3344, 0.5396], ["Si", 0.6666, 0.6663, 0.5401], ["Si", 0.833, 0.9994, 0.5389], ["Si", 0.6663, 0.1666, 0.5389], ["Si", 0.833, 0.5005, 0.5395], ["Si", 0.0002, 0.8333, 0.5396], ["Si", 0.9998, 0.3334, 0.5383], ["C", 0.1667, 0.5, 0.5257], ["C", 0.3333, 0.8333, 0.5257], ["C", 0.1667, 1.0, 0.5257], ["C", 0.3333, 0.3333, 0.5257], ["C", 0.5, 0.6667, 0.5257], ["C", 0.5, 0.1667, 0.5257], ["C", 0.6667, 0.5, 0.5257], ["C", 0.8333, 0.8333, 0.5257], ["C", 0.6667, 1.0, 0.5257], ["C", 0.8333, 0.3333, 0.5257], ["C", 0.0, 0.6667, 0.5257], ["C", 0.0, 0.1667, 0.5257], ["Si", 0.1667, 0.5, 0.4847], ["Si", 0.3333, 0.8333, 0.4847], ["Si", 0.1667, 1.0, 0.4847], ["Si", 0.3333, 0.3333, 0.4847], ["Si", 0.5, 0.6667, 0.4847], ["Si", 0.5, 0.1667, 0.4847], ["Si", 0.6667, 0.5, 0.4847], ["Si", 0.8333, 0.8333, 0.4847], ["Si", 0.6667, 1.0, 0.4847], ["Si", 0.8333, 0.3333, 0.4847], ["Si", 0.0, 0.6667, 0.4847], ["Si", 0.0, 0.1667, 0.4847], ["C", 0.1667, 0.6667, 0.471], ["C", 0.3333, 0.0, 0.471], ["C", 0.1667, 0.1667, 0.471], ["C", 0.3333, 0.5, 0.471], ["C", 0.5, 0.8333, 0.471], ["C", 0.5, 0.3333, 0.471], ["C", 0.6667, 0.6667, 0.471], ["C", 0.8333, 0.0, 0.471], ["C", 0.6667, 0.1667, 0.471], ["C", 0.8333, 0.5, 0.471], ["C", 0.0, 0.8333, 0.471], ["C", 0.0, 0.3333, 0.471], ["Si", 0.1667, 0.6667, 0.4301], ["Si", 0.3333, 0.0, 0.4301], ["Si", 0.1667, 0.1667, 0.4301], ["Si", 0.3333, 0.5, 0.4301], ["Si", 0.5, 0.8333, 0.4301], ["Si", 0.5, 0.3333, 0.4301], ["Si", 0.6667, 0.6667, 0.4301], ["Si", 0.8333, 0.0, 0.4301], ["Si", 0.6667, 0.1667, 0.4301], ["Si", 0.8333, 0.5, 0.4301], ["Si", 0.0, 0.8333, 0.4301], ["Si", 0.0, 0.3333, 0.4301], ["C", 1.0, 0.5, 0.4166], ["C", 0.1667, 0.8333, 0.4166], ["C", 0.0, 0.0, 0.4166], ["C", 0.1667, 0.3333, 0.4166], ["C", 0.3333, 0.6667, 0.4166], ["C", 0.3333, 0.1667, 0.4166], ["C", 0.5, 0.5, 0.4166], ["C", 0.6667, 0.8333, 0.4166], ["C", 0.5, 1.0, 0.4166], ["C", 0.6667, 0.3333, 0.4166], ["C", 0.8333, 0.6667, 0.4166], ["C", 0.8333, 0.1667, 0.4166], ["Si", 1.0, 0.5, 0.3756], ["Si", 0.1667, 0.8333, 0.3756], ["Si", 0.0, 0.0, 0.3756], ["Si", 0.1667, 0.3333, 0.3756], ["Si", 0.3333, 0.6667, 0.3756], ["Si", 0.3333, 0.1667, 0.3756], ["Si", 0.5, 0.5, 0.3756], ["Si", 0.6667, 0.8333, 0.3756], ["Si", 0.5, 1.0, 0.3756], ["Si", 0.6667, 0.3333, 0.3756], ["Si", 0.8333, 0.6667, 0.3756], ["Si", 0.8333, 0.1667, 0.3756], ["C", 0.1667, 0.6667, 0.3619], ["C", 0.3333, 0.0, 0.3619], ["C", 0.1667, 0.1667, 0.3619], ["C", 0.3333, 0.5, 0.3619], ["C", 0.5, 0.8333, 0.3619], ["C", 0.5, 0.3333, 0.3619], ["C", 0.6667, 0.6667, 0.3619], ["C", 0.8333, 0.0, 0.3619], ["C", 0.6667, 0.1667, 0.3619], ["C", 0.8333, 0.5, 0.3619], ["C", 0.0, 0.8333, 0.3619], ["C", 0.0, 0.3333, 0.3619], ["H", 0.1667, 0.6667, 0.3387], ["H", 0.3333, 0.0, 0.3387], ["H", 0.1667, 0.1667, 0.3387], ["H", 0.3333, 0.5, 0.3387], ["H", 0.5, 0.8333, 0.3387], ["H", 0.5, 0.3333, 0.3387], ["H", 0.6667, 0.6667, 0.3387], ["H", 0.8333, 0.0, 0.3387], ["H", 0.6667, 0.1667, 0.3387], ["H", 0.8333, 0.5, 0.3387], ["H", 0.0, 0.8333, 0.3387], ["H", 0.0, 0.3333, 0.3387], ["Si", 0.9881, 0.4903, 0.0002], ["Si", 0.1627, 0.8237, 0.9999], ["Si", 0.0106, 0.0023, 0.0008], ["Si", 0.1658, 0.3415, 0.0003], ["Si", 0.3374, 0.6685, 0.0001], ["Si", 0.3353, 0.1711, 0.0002], ["Si", 0.4987, 0.5004, 0.9997], ["Si", 0.6704, 0.8344, 0.9996], ["Si", 0.5017, 0.0025, 0.9974], ["Si", 0.6647, 0.3402, 0.9995], ["Si", 0.8362, 0.6732, 0.9991], ["Si", 0.8414, 0.1616, 0.9996], ["C", 0.164, 0.6589, 0.0129], ["C", 0.3324, 0.9983, 0.0117], ["C", 0.1704, 0.1739, 0.0135], ["C", 0.3352, 0.5029, 0.0139], ["C", 0.5031, 0.8376, 0.0126], ["C", 0.4995, 0.3349, 0.0141], ["C", 0.6666, 0.6669, 0.0131], ["C", 0.8381, 0.9969, 0.0138], ["C", 0.6706, 0.1694, 0.0108], ["C", 0.8309, 0.5036, 0.0135], ["C", 0.0033, 0.8333, 0.0141], ["C", 0.9972, 0.3311, 0.0144], ["Si", 0.166, 0.665, 0.0543], ["Si", 0.3333, 0.9996, 0.0539], ["Si", 0.1674, 0.1683, 0.0546], ["Si", 0.3338, 0.5005, 0.0547], ["Si", 0.5006, 0.8344, 0.0541], ["Si", 0.5, 0.3338, 0.0547], ["Si", 0.6666, 0.6666, 0.0542], ["Si", 0.8341, 0.9994, 0.0546], ["Si", 0.6673, 0.1671, 0.0535], ["Si", 0.8328, 0.5008, 0.0545], ["Si", 0.0004, 0.833, 0.0547], ["Si", 0.9994, 0.3328, 0.0549], ["C", 0.1667, 0.5, 0.0681], ["C", 0.3333, 0.8333, 0.0681], ["C", 0.1667, 1.0, 0.0681], ["C", 0.3333, 0.3333, 0.0681], ["C", 0.5, 0.6667, 0.0681], ["C", 0.5, 0.1667, 0.0681], ["C", 0.6667, 0.5, 0.0681], ["C", 0.8333, 0.8333, 0.0681], ["C", 0.6667, 1.0, 0.0681], ["C", 0.8333, 0.3333, 0.0681], ["C", 0.0, 0.6667, 0.0681], ["C", 0.0, 0.1667, 0.0681], ["Si", 0.1667, 0.5, 0.1091], ["Si", 0.3333, 0.8333, 0.1091], ["Si", 0.1667, 1.0, 0.1091], ["Si", 0.3333, 0.3333, 0.1091], ["Si", 0.5, 0.6667, 0.1091], ["Si", 0.5, 0.1667, 0.1091], ["Si", 0.6667, 0.5, 0.1091], ["Si", 0.8333, 0.8333, 0.1091], ["Si", 0.6667, 1.0, 0.1091], ["Si", 0.8333, 0.3333, 0.1091], ["Si", 0.0, 0.6667, 0.1091], ["Si", 0.0, 0.1667, 0.1091], ["C", 0.1667, 0.6667, 0.1228], ["C", 0.3333, 0.0, 0.1228], ["C", 0.1667, 0.1667, 0.1228], ["C", 0.3333, 0.5, 0.1228], ["C", 0.5, 0.8333, 0.1228], ["C", 0.5, 0.3333, 0.1228], ["C", 0.6667, 0.6667, 0.1228], ["C", 0.8333, 0.0, 0.1228], ["C", 0.6667, 0.1667, 0.1228], ["C", 0.8333, 0.5, 0.1228], ["C", 0.0, 0.8333, 0.1228], ["C", 0.0, 0.3333, 0.1228], ["Si", 0.1667, 0.6667, 0.1637], ["Si", 0.3333, 0.0, 0.1637], ["Si", 0.1667, 0.1667, 0.1637], ["Si", 0.3333, 0.5, 0.1637], ["Si", 0.5, 0.8333, 0.1637], ["Si", 0.5, 0.3333, 0.1637], ["Si", 0.6667, 0.6667, 0.1637], ["Si", 0.8333, 0.0, 0.1637], ["Si", 0.6667, 0.1667, 0.1637], ["Si", 0.8333, 0.5, 0.1637], ["Si", 0.0, 0.8333, 0.1637], ["Si", 0.0, 0.3333, 0.1637], ["C", 1.0, 0.5, 0.1772], ["C", 0.1667, 0.8333, 0.1772], ["C", 0.0, 0.0, 0.1772], ["C", 0.1667, 0.3333, 0.1772], ["C", 0.3333, 0.6667, 0.1772], ["C", 0.3333, 0.1667, 0.1772], ["C", 0.5, 0.5, 0.1772], ["C", 0.6667, 0.8333, 0.1772], ["C", 0.5, 1.0, 0.1772], ["C", 0.6667, 0.3333, 0.1772], ["C", 0.8333, 0.6667, 0.1772], ["C", 0.8333, 0.1667, 0.1772], ["Si", 1.0, 0.5, 0.2182], ["Si", 0.1667, 0.8333, 0.2182], ["Si", 0.0, 0.0, 0.2182], ["Si", 0.1667, 0.3333, 0.2182], ["Si", 0.3333, 0.6667, 0.2182], ["Si", 0.3333, 0.1667, 0.2182], ["Si", 0.5, 0.5, 0.2182], ["Si", 0.6667, 0.8333, 0.2182], ["Si", 0.5, 1.0, 0.2182], ["Si", 0.6667, 0.3333, 0.2182], ["Si", 0.8333, 0.6667, 0.2182], ["Si", 0.8333, 0.1667, 0.2182], ["C", 0.1667, 0.6667, 0.2319], ["C", 0.3333, 0.0, 0.2319], ["C", 0.1667, 0.1667, 0.2319], ["C", 0.3333, 0.5, 0.2319], ["C", 0.5, 0.8333, 0.2319], ["C", 0.5, 0.3333, 0.2319], ["C", 0.6667, 0.6667, 0.2319], ["C", 0.8333, 0.0, 0.2319], ["C", 0.6667, 0.1667, 0.2319], ["C", 0.8333, 0.5, 0.2319], ["C", 0.0, 0.8333, 0.2319], ["C", 0.0, 0.3333, 0.2319], ["H", 0.1667, 0.6667, 0.2551], ["H", 0.3333, 0.0, 0.2551], ["H", 0.1667, 0.1667, 0.2551], ["H", 0.3333, 0.5, 0.2551], ["H", 0.5, 0.8333, 0.2551], ["H", 0.5, 0.3333, 0.2551], ["H", 0.6667, 0.6667, 0.2551], ["H", 0.8333, 0.0, 0.2551], ["H", 0.6667, 0.1667, 0.2551], ["H", 0.8333, 0.5, 0.2551], ["H", 0.0, 0.8333, 0.2551], ["H", 0.0, 0.3333, 0.2551], ["La", 0.3302, 0.0908, 0.7988], ["La", 0.7748, 0.2064, 0.6579], ["O", 0.1682, 0.96, 0.8414], ["O", 0.5778, 0.6882, 0.9076], ["O", 0.68, 0.8386, 0.6305], ["La", 0.9864, 0.4091, 0.7301], ["O", 0.3101, 0.6095, 0.7648], ["O", 0.4869, 0.379, 0.8983], ["O", 0.765, 0.0023, 0.6834], ["Y", 0.5147, 0.827, 0.9322], ["La", 0.7424, 0.2342, 0.9374], ["La", 0.4399, 0.5491, 0.8668], ["O", 0.4905, 0.4944, 0.964], ["O", 0.8703, 0.4104, 0.6859], ["O", 0.0586, 0.6681, 0.8516], ["La", 0.5093, 0.8233, 0.6643], ["O", 0.3188, 0.8467, 0.7996], ["La", 0.0547, 0.6444, 0.6629], ["O", 0.9575, 0.4637, 0.9649], ["O", 0.1712, 0.0895, 0.6834], ["O", 0.143, 0.0898, 0.9091], ["O", 0.3307, 0.6685, 0.6312], ["O", 0.1428, 0.1284, 0.7843], ["La", 0.3438, 0.0357, 0.6631], ["O", 0.7083, 0.0202, 0.9106], ["La", 0.2645, 0.9839, 0.9351], ["O", 0.8177, 0.4064, 0.8279], ["O", 0.5361, 0.0841, 0.8527], ["O", 0.6682, 0.5793, 0.8425], ["O", 0.9815, 0.474, 0.6283], ["O", 0.6565, 0.3542, 0.964], ["La", 0.0832, 0.6218, 0.7967], ["O", 0.0385, 0.0057, 0.9659], ["La", 0.7348, 0.9497, 0.7364], ["O", 0.8718, 0.6869, 0.6911], ["La", 0.6144, 0.3279, 0.8604], ["O", 0.3486, 0.3081, 0.8354], ["O", 0.1785, 0.359, 0.7135], ["O", 0.3366, 0.0532, 0.7441], ["Y", 0.9117, 0.7506, 0.8417], ["O", 0.9413, 0.202, 0.8424], ["La", 0.2694, 0.3268, 0.6638], ["O", 0.3469, 0.6751, 0.9641], ["O", 0.8599, 0.1483, 0.9643], ["Y", 0.8834, 0.7071, 0.7403], ["O", 0.1997, 0.4478, 0.8983], ["La", 0.8815, 0.9601, 0.9314], ["O", 0.1622, 0.3675, 0.9652], ["La", 0.7184, 0.9964, 0.861], ["O", 0.5164, 0.0055, 0.6302], ["O", 0.6789, 0.9632, 0.7883], ["O", 0.9104, 0.7014, 0.7952], ["O", 0.5027, 0.0061, 0.9609], ["La", 0.4413, 0.5409, 0.7316], ["La", 0.1475, 0.5781, 0.9355], ["La", 0.1212, 0.1274, 0.8599], ["O", 0.5054, 0.7837, 0.7159], ["O", 0.6679, 0.3258, 0.6294], ["O", 0.666, 0.6867, 0.756], ["O", 0.8481, 0.6714, 0.6306], ["La", 0.0071, 0.4308, 0.8622], ["La", 0.6559, 0.493, 0.7917], ["O", 0.4146, 0.3836, 0.7681], ["O", 0.2364, 0.5448, 0.8314], ["O", 0.3339, 0.1874, 0.6288], ["O", 0.0125, 0.3849, 0.7801], ["La", 0.4822, 0.7554, 0.7992], ["O", 0.5053, 0.7872, 0.8493], ["La", 0.9158, 0.9118, 0.6692], ["La", 0.3105, 0.849, 0.8566], ["O", 0.3414, 0.1795, 0.9645], ["La", 0.5838, 0.2504, 0.7312], ["O", 0.1417, 0.3307, 0.6275], ["O", 0.5752, 0.2383, 0.7866], ["O", 0.1523, 0.7976, 0.9643], ["O", 0.7732, 0.1912, 0.7424], ["La", 0.7784, 0.2126, 0.7963], ["La", 0.1696, 0.1377, 0.7337], ["O", 0.7682, 0.47, 0.7484], ["O", 0.4985, 0.4959, 0.6316], ["La", 0.288, 0.3246, 0.9317], ["La", 0.316, 0.8219, 0.7358], ["O", 0.8064, 0.3837, 0.8959], ["O", 0.0754, 0.6683, 0.7433], ["O", 0.5664, 0.1298, 0.6868], ["O", 0.3153, 0.8134, 0.9087], ["O", 0.0078, 0.0178, 0.6277], ["O", 0.8399, 0.6891, 0.9637], ["La", 0.2189, 0.3669, 0.797], ["La", 0.6708, 0.5486, 0.9309], ["O", 0.887, 0.9167, 0.868], ["O", 0.1694, 0.8419, 0.6301], ["O", 0.2777, 0.8059, 0.6862], ["O", 0.4848, 0.389, 0.6973], ["O", 0.677, 0.8399, 0.964], ["La", 0.6779, 0.4929, 0.6639], ["O", 0.9417, 0.9366, 0.7275]]}, "structure_after_r2scan": {"lattice_angstrom": [[9.228, 5.328, 0.0], [-9.228, 5.328, 0.0], [0.0, 0.0, 46.152]], "sites_fractional": [["Si", 0.9936, 0.4945, 0.5934], ["Si", 0.1641, 0.8327, 0.5949], ["Si", 0.0036, 0.0044, 0.5937], ["Si", 0.1626, 0.3317, 0.5932], ["Si", 0.3285, 0.6625, 0.5959], ["Si", 0.333, 0.1697, 0.5939], ["Si", 0.4979, 0.4987, 0.5963], ["Si", 0.6658, 0.8302, 0.5951], ["Si", 0.4992, 0.995, 0.5946], ["Si", 0.6656, 0.333, 0.594], ["Si", 0.8344, 0.6673, 0.5953], ["Si", 0.8338, 0.1651, 0.5841], ["C", 0.1633, 0.6643, 0.5812], ["C", 0.3338, 1.0, 0.5814], ["C", 0.1674, 0.1682, 0.5794], ["C", 0.332, 0.4989, 0.5812], ["C", 0.4983, 0.8297, 0.5811], ["C", 0.5004, 0.3343, 0.5806], ["C", 0.6659, 0.6649, 0.5815], ["C", 0.8321, 0.9973, 0.5798], ["C", 0.6652, 0.1647, 0.5803], ["C", 0.8307, 0.4994, 0.5802], ["C", 0.9993, 0.8343, 0.5807], ["C", 0.9986, 0.3327, 0.5783], ["Si", 0.166, 0.6666, 0.54], ["Si", 0.3329, 0.9993, 0.54], ["Si", 0.1675, 0.167, 0.5392], ["Si", 0.3339, 0.5, 0.54], ["Si", 0.4988, 0.8316, 0.54], ["Si", 0.5002, 0.3345, 0.5398], ["Si", 0.6658, 0.6655, 0.5402], ["Si", 0.833, 0.9982, 0.5383], ["Si", 0.6654, 0.1663, 0.5383], ["Si", 0.8326, 0.5008, 0.5395], ["Si", 0.0001, 0.8333, 0.5398], ["Si", 0.0008, 0.3342, 0.5377], ["C", 0.1667, 0.5, 0.5257], ["C", 0.3333, 0.8333, 0.5257], ["C", 0.1667, 1.0, 0.5257], ["C", 0.3333, 0.3333, 0.5257], ["C", 0.5, 0.6667, 0.5257], ["C", 0.5, 0.1667, 0.5257], ["C", 0.6667, 0.5, 0.5257], ["C", 0.8333, 0.8333, 0.5257], ["C", 0.6667, 1.0, 0.5257], ["C", 0.8333, 0.3333, 0.5257], ["C", 0.0, 0.6667, 0.5257], ["C", 0.0, 0.1667, 0.5257], ["Si", 0.1667, 0.5, 0.4847], ["Si", 0.3333, 0.8333, 0.4847], ["Si", 0.1667, 1.0, 0.4847], ["Si", 0.3333, 0.3333, 0.4847], ["Si", 0.5, 0.6667, 0.4847], ["Si", 0.5, 0.1667, 0.4847], ["Si", 0.6667, 0.5, 0.4847], ["Si", 0.8333, 0.8333, 0.4847], ["Si", 0.6667, 1.0, 0.4847], ["Si", 0.8333, 0.3333, 0.4847], ["Si", 0.0, 0.6667, 0.4847], ["Si", 0.0, 0.1667, 0.4847], ["C", 0.1667, 0.6667, 0.471], ["C", 0.3333, 0.0, 0.471], ["C", 0.1667, 0.1667, 0.471], ["C", 0.3333, 0.5, 0.471], ["C", 0.5, 0.8333, 0.471], ["C", 0.5, 0.3333, 0.471], ["C", 0.6667, 0.6667, 0.471], ["C", 0.8333, 0.0, 0.471], ["C", 0.6667, 0.1667, 0.471], ["C", 0.8333, 0.5, 0.471], ["C", 0.0, 0.8333, 0.471], ["C", 0.0, 0.3333, 0.471], ["Si", 0.1667, 0.6667, 0.4301], ["Si", 0.3333, 0.0, 0.4301], ["Si", 0.1667, 0.1667, 0.4301], ["Si", 0.3333, 0.5, 0.4301], ["Si", 0.5, 0.8333, 0.4301], ["Si", 0.5, 0.3333, 0.4301], ["Si", 0.6667, 0.6667, 0.4301], ["Si", 0.8333, 0.0, 0.4301], ["Si", 0.6667, 0.1667, 0.4301], ["Si", 0.8333, 0.5, 0.4301], ["Si", 0.0, 0.8333, 0.4301], ["Si", 0.0, 0.3333, 0.4301], ["C", 1.0, 0.5, 0.4166], ["C", 0.1667, 0.8333, 0.4166], ["C", 0.0, 0.0, 0.4166], ["C", 0.1667, 0.3333, 0.4166], ["C", 0.3333, 0.6667, 0.4166], ["C", 0.3333, 0.1667, 0.4166], ["C", 0.5, 0.5, 0.4166], ["C", 0.6667, 0.8333, 0.4166], ["C", 0.5, 1.0, 0.4166], ["C", 0.6667, 0.3333, 0.4166], ["C", 0.8333, 0.6667, 0.4166], ["C", 0.8333, 0.1667, 0.4166], ["Si", 1.0, 0.5, 0.3756], ["Si", 0.1667, 0.8333, 0.3756], ["Si", 0.0, 0.0, 0.3756], ["Si", 0.1667, 0.3333, 0.3756], ["Si", 0.3333, 0.6667, 0.3756], ["Si", 0.3333, 0.1667, 0.3756], ["Si", 0.5, 0.5, 0.3756], ["Si", 0.6667, 0.8333, 0.3756], ["Si", 0.5, 1.0, 0.3756], ["Si", 0.6667, 0.3333, 0.3756], ["Si", 0.8333, 0.6667, 0.3756], ["Si", 0.8333, 0.1667, 0.3756], ["C", 0.1667, 0.6667, 0.3619], ["C", 0.3333, 0.0, 0.3619], ["C", 0.1667, 0.1667, 0.3619], ["C", 0.3333, 0.5, 0.3619], ["C", 0.5, 0.8333, 0.3619], ["C", 0.5, 0.3333, 0.3619], ["C", 0.6667, 0.6667, 0.3619], ["C", 0.8333, 0.0, 0.3619], ["C", 0.6667, 0.1667, 0.3619], ["C", 0.8333, 0.5, 0.3619], ["C", 0.0, 0.8333, 0.3619], ["C", 0.0, 0.3333, 0.3619], ["H", 0.1667, 0.6667, 0.3387], ["H", 0.3333, 0.0, 0.3387], ["H", 0.1667, 0.1667, 0.3387], ["H", 0.3333, 0.5, 0.3387], ["H", 0.5, 0.8333, 0.3387], ["H", 0.5, 0.3333, 0.3387], ["H", 0.6667, 0.6667, 0.3387], ["H", 0.8333, 0.0, 0.3387], ["H", 0.6667, 0.1667, 0.3387], ["H", 0.8333, 0.5, 0.3387], ["H", 0.0, 0.8333, 0.3387], ["H", 0.0, 0.3333, 0.3387], ["Si", 0.988, 0.4907, 0.0003], ["Si", 0.1617, 0.8239, 0.9998], ["Si", 0.008, 0.0034, 0.0007], ["Si", 0.1651, 0.3413, 0.0009], ["Si", 0.3365, 0.6673, 0.0007], ["Si", 0.3342, 0.1678, 0.0004], ["Si", 0.4962, 0.4972, 0.9997], ["Si", 0.669, 0.8332, 0.0003], ["Si", 0.5014, 0.0005, 0.9979], ["Si", 0.6638, 0.3369, 0.9999], ["Si", 0.8339, 0.6721, 0.9985], ["Si", 0.8403, 0.1618, 0.0004], ["C", 0.1634, 0.6594, 0.0129], ["C", 0.3319, 0.9966, 0.0121], ["C", 0.1699, 0.1731, 0.0136], ["C", 0.3348, 0.5021, 0.0143], ["C", 0.5022, 0.8362, 0.0131], ["C", 0.4985, 0.3326, 0.0141], ["C", 0.6648, 0.6648, 0.013], ["C", 0.8364, 0.9964, 0.0142], ["C", 0.6693, 0.1677, 0.0115], ["C", 0.83, 0.5031, 0.0134], ["C", 0.0015, 0.8332, 0.0135], ["C", 0.997, 0.3316, 0.0148], ["Si", 0.1656, 0.6648, 0.0543], ["Si", 0.3331, 0.999, 0.0539], ["Si", 0.1674, 0.1682, 0.0545], ["Si", 0.3338, 0.5003, 0.0548], ["Si", 0.5004, 0.8341, 0.0543], ["Si", 0.4997, 0.3335, 0.0546], ["Si", 0.6663, 0.666, 0.0541], ["Si", 0.834, 0.9992, 0.0547], ["Si", 0.6671, 0.1667, 0.0537], ["Si", 0.8325, 0.501, 0.0543], ["Si", 0.9998, 0.8328, 0.0544], ["Si", 0.9993, 0.3329, 0.055], ["C", 0.1667, 0.5, 0.0681], ["C", 0.3333, 0.8333, 0.0681], ["C", 0.1667, 1.0, 0.0681], ["C", 0.3333, 0.3333, 0.0681], ["C", 0.5, 0.6667, 0.0681], ["C", 0.5, 0.1667, 0.0681], ["C", 0.6667, 0.5, 0.0681], ["C", 0.8333, 0.8333, 0.0681], ["C", 0.6667, 1.0, 0.0681], ["C", 0.8333, 0.3333, 0.0681], ["C", 0.0, 0.6667, 0.0681], ["C", 0.0, 0.1667, 0.0681], ["Si", 0.1667, 0.5, 0.1091], ["Si", 0.3333, 0.8333, 0.1091], ["Si", 0.1667, 1.0, 0.1091], ["Si", 0.3333, 0.3333, 0.1091], ["Si", 0.5, 0.6667, 0.1091], ["Si", 0.5, 0.1667, 0.1091], ["Si", 0.6667, 0.5, 0.1091], ["Si", 0.8333, 0.8333, 0.1091], ["Si", 0.6667, 1.0, 0.1091], ["Si", 0.8333, 0.3333, 0.1091], ["Si", 0.0, 0.6667, 0.1091], ["Si", 0.0, 0.1667, 0.1091], ["C", 0.1667, 0.6667, 0.1228], ["C", 0.3333, 0.0, 0.1228], ["C", 0.1667, 0.1667, 0.1228], ["C", 0.3333, 0.5, 0.1228], ["C", 0.5, 0.8333, 0.1228], ["C", 0.5, 0.3333, 0.1228], ["C", 0.6667, 0.6667, 0.1228], ["C", 0.8333, 0.0, 0.1228], ["C", 0.6667, 0.1667, 0.1228], ["C", 0.8333, 0.5, 0.1228], ["C", 0.0, 0.8333, 0.1228], ["C", 0.0, 0.3333, 0.1228], ["Si", 0.1667, 0.6667, 0.1637], ["Si", 0.3333, 0.0, 0.1637], ["Si", 0.1667, 0.1667, 0.1637], ["Si", 0.3333, 0.5, 0.1637], ["Si", 0.5, 0.8333, 0.1637], ["Si", 0.5, 0.3333, 0.1637], ["Si", 0.6667, 0.6667, 0.1637], ["Si", 0.8333, 0.0, 0.1637], ["Si", 0.6667, 0.1667, 0.1637], ["Si", 0.8333, 0.5, 0.1637], ["Si", 0.0, 0.8333, 0.1637], ["Si", 0.0, 0.3333, 0.1637], ["C", 1.0, 0.5, 0.1772], ["C", 0.1667, 0.8333, 0.1772], ["C", 0.0, 0.0, 0.1772], ["C", 0.1667, 0.3333, 0.1772], ["C", 0.3333, 0.6667, 0.1772], ["C", 0.3333, 0.1667, 0.1772], ["C", 0.5, 0.5, 0.1772], ["C", 0.6667, 0.8333, 0.1772], ["C", 0.5, 1.0, 0.1772], ["C", 0.6667, 0.3333, 0.1772], ["C", 0.8333, 0.6667, 0.1772], ["C", 0.8333, 0.1667, 0.1772], ["Si", 1.0, 0.5, 0.2182], ["Si", 0.1667, 0.8333, 0.2182], ["Si", 0.0, 0.0, 0.2182], ["Si", 0.1667, 0.3333, 0.2182], ["Si", 0.3333, 0.6667, 0.2182], ["Si", 0.3333, 0.1667, 0.2182], ["Si", 0.5, 0.5, 0.2182], ["Si", 0.6667, 0.8333, 0.2182], ["Si", 0.5, 1.0, 0.2182], ["Si", 0.6667, 0.3333, 0.2182], ["Si", 0.8333, 0.6667, 0.2182], ["Si", 0.8333, 0.1667, 0.2182], ["C", 0.1667, 0.6667, 0.2319], ["C", 0.3333, 0.0, 0.2319], ["C", 0.1667, 0.1667, 0.2319], ["C", 0.3333, 0.5, 0.2319], ["C", 0.5, 0.8333, 0.2319], ["C", 0.5, 0.3333, 0.2319], ["C", 0.6667, 0.6667, 0.2319], ["C", 0.8333, 0.0, 0.2319], ["C", 0.6667, 0.1667, 0.2319], ["C", 0.8333, 0.5, 0.2319], ["C", 0.0, 0.8333, 0.2319], ["C", 0.0, 0.3333, 0.2319], ["H", 0.1667, 0.6667, 0.2551], ["H", 0.3333, 0.0, 0.2551], ["H", 0.1667, 0.1667, 0.2551], ["H", 0.3333, 0.5, 0.2551], ["H", 0.5, 0.8333, 0.2551], ["H", 0.5, 0.3333, 0.2551], ["H", 0.6667, 0.6667, 0.2551], ["H", 0.8333, 0.0, 0.2551], ["H", 0.6667, 0.1667, 0.2551], ["H", 0.8333, 0.5, 0.2551], ["H", 0.0, 0.8333, 0.2551], ["H", 0.0, 0.3333, 0.2551], ["La", 0.3178, 0.0679, 0.7982], ["La", 0.7642, 0.1886, 0.658], ["O", 0.157, 0.9369, 0.8403], ["O", 0.5771, 0.6765, 0.9077], ["O", 0.6793, 0.8391, 0.6302], ["La", 0.9759, 0.388, 0.7302], ["O", 0.2995, 0.5857, 0.7648], ["O", 0.4701, 0.3594, 0.8988], ["O", 0.7612, 0.9885, 0.6835], ["Y", 0.5151, 0.8143, 0.9327], ["La", 0.7379, 0.218, 0.9377], ["La", 0.4293, 0.5295, 0.8679], ["O", 0.4833, 0.4847, 0.9641], ["O", 0.8612, 0.3896, 0.6858], ["O", 0.0475, 0.6472, 0.8526], ["La", 0.5018, 0.8105, 0.6637], ["O", 0.3108, 0.8244, 0.7995], ["La", 0.047, 0.6322, 0.6626], ["O", 0.9583, 0.4661, 0.965], ["O", 0.1601, 0.068, 0.683], ["O", 0.139, 0.0646, 0.9087], ["O", 0.3254, 0.6639, 0.6311], ["O", 0.1304, 0.1074, 0.7841], ["La", 0.3376, 0.0222, 0.6628], ["O", 0.7123, 0.0053, 0.9112], ["La", 0.2796, 0.9773, 0.9344], ["O", 0.805, 0.383, 0.8291], ["O", 0.5241, 0.0616, 0.8556], ["O", 0.6543, 0.561, 0.8417], ["O", 0.975, 0.4663, 0.6279], ["O", 0.6553, 0.3446, 0.9643], ["La", 0.077, 0.6018, 0.7965], ["O", 0.033, 0.0138, 0.9656], ["La", 0.7258, 0.9291, 0.7358], ["O", 0.8595, 0.6673, 0.6913], ["La", 0.5981, 0.3052, 0.8603], ["O", 0.3394, 0.2839, 0.8353], ["O", 0.1688, 0.3379, 0.7133], ["O", 0.328, 0.032, 0.7441], ["Y", 0.9037, 0.7296, 0.8414], ["O", 0.9281, 0.1773, 0.8438], ["La", 0.259, 0.307, 0.663], ["O", 0.3469, 0.6741, 0.9648], ["O", 0.858, 0.1498, 0.9654], ["Y", 0.8744, 0.6868, 0.7405], ["O", 0.188, 0.4275, 0.8988], ["La", 0.8742, 0.9234, 0.9313], ["O", 0.1627, 0.3697, 0.9659], ["La", 0.709, 0.9703, 0.8621], ["O", 0.5149, 0.0008, 0.6301], ["O", 0.6657, 0.9416, 0.7877], ["O", 0.9021, 0.6787, 0.795], ["O", 0.5039, 0.001, 0.9612], ["La", 0.4319, 0.5179, 0.7312], ["La", 0.1479, 0.568, 0.9362], ["La", 0.1117, 0.1041, 0.8597], ["O", 0.496, 0.7603, 0.715], ["O", 0.6645, 0.3172, 0.6292], ["O", 0.6551, 0.6653, 0.7567], ["O", 0.8421, 0.6662, 0.6309], ["La", 0.9925, 0.4085, 0.8629], ["La", 0.6461, 0.472, 0.7917], ["O", 0.4048, 0.3609, 0.7677], ["O", 0.2226, 0.5188, 0.8319], ["O", 0.3323, 0.1807, 0.6291], ["O", 0.0019, 0.3634, 0.7807], ["La", 0.4764, 0.732, 0.7988], ["O", 0.4936, 0.7659, 0.8488], ["La", 0.9055, 0.893, 0.6678], ["La", 0.3022, 0.8279, 0.8563], ["O", 0.3388, 0.1696, 0.9647], ["La", 0.5744, 0.2294, 0.7313], ["O", 0.1375, 0.3291, 0.6276], ["O", 0.5648, 0.2171, 0.788], ["O", 0.1532, 0.7996, 0.9641], ["O", 0.7641, 0.1703, 0.7428], ["La", 0.7681, 0.1903, 0.7966], ["La", 0.1601, 0.1158, 0.7329], ["O", 0.7585, 0.4491, 0.7484], ["O", 0.4955, 0.4929, 0.6321], ["La", 0.2667, 0.2978, 0.9331], ["La", 0.3076, 0.8008, 0.7354], ["O", 0.7893, 0.3695, 0.8962], ["O", 0.0664, 0.6473, 0.7429], ["O", 0.56, 0.1073, 0.6871], ["O", 0.3168, 0.7991, 0.9086], ["O", 0.0027, 0.021, 0.6282], ["O", 0.8328, 0.6877, 0.9627], ["La", 0.2087, 0.3446, 0.7968], ["La", 0.6588, 0.5226, 0.9312], ["O", 0.88, 0.8908, 0.869], ["O", 0.1618, 0.8344, 0.6304], ["O", 0.2684, 0.7911, 0.6861], ["O", 0.4736, 0.3642, 0.6967], ["O", 0.6752, 0.8379, 0.9648], ["La", 0.6696, 0.4774, 0.6637], ["O", 0.9315, 0.9153, 0.7279]]}, "definitions": "The barrier for holes is the channel's valence edge less the insulator's, and that for electrons is the insulator's conduction edge less the channel's. By our own rule, the glass's valence edge passes over one filled level for every 20 anions, which in oxides usually puts it 0.2 to 0.7 eV under the highest, and with nitrogen can put it further. Its conduction edge passes over up to as many empty levels that are spread over fewer than ten atoms.", "notes_on_the_results": {"caveats": ["Half or more of this design's stacks partly crystallised, so its mean barriers aren't those of a wholly amorphous insulator."]}, "run_times": ["r²SCAN and HSE06 on the channel's crystal (8 atoms): 8 s on 16 vCPUs (Intel Xeon).", "melt, quench and vibrations of the glass with PET-MAD, 6 runs (95 atoms): 1,788 to 1,852 s each on 4 vCPUs (AMD EPYC).", "r²SCAN relaxation of the glass in the DFT code, 6 runs (95 atoms): 297 to 774 s each on 16 vCPUs (AMD EPYC, Intel Xeon).", "levels of the glass in the DFT code, once with HSE06 and twice with dielectric-dependent PBE0, 6 runs (95 atoms): 332 to 578 s each on 16 vCPUs (AMD EPYC, Intel Xeon).", "melt and quench of the insulator on the channel with PET-MAD, 10 runs (265 atoms): 1,187 to 1,265 s each on 16 vCPUs (AMD EPYC).", "r²SCAN relaxation of the stack in the DFT code, 10 runs (361 atoms): 265 to 736 s each on 16 vCPUs (AMD EPYC, Intel Xeon)."]}